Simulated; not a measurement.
{"series": "infrared bands: on α-cristobalite SiO₂(101) with 4.9 single silanols per nm²: first SiMe₃(NMe₂) binds at O–H and loses NMe₂ as HNMe₂; and in this step MCl₃ displaces the grafted silyl group, which leaves with Cl", "what_changes": "the central atom M", "about": "These values are gathered from the members' own records, and the series may have further members that aren't given here. A pair of members is compared in the methods that have both. The methods disagree on it if two put it in opposite orders, each by more than any stated margin, and it's otherwise too close to tell if one is within that margin. Signs are counted likewise. A percentage is null where the mean size is within the margin. Agreement between methods doesn't show that they're right.", "quantities": [{"quantity": "the harmonic wavenumber of the highest heavy-atom stretch of OH on A, after the step, in cm⁻¹", "methods_and_checks": ["Plane-wave PAW DFT on slabs in VASP 6.6.1, with each method's force constants at its own minimum, for the atoms around the named group alone. In the quantity's name, M stands for an added group's central atom, A for one of the face's own atoms other than C, N, O or a chalcogen, and Hal for a halogen. A mean is over r²SCAN+rVV10's modes of that motion, by our code's assignment, whatever their phase or intensity, so neither it nor a highest mode need be where a member's band peaks. The other methods' modes are matched to those. Anharmonicity, which these values lack, lowers a stretch of H by about 4%, or more if it's hydrogen-bonded. Against 27 measured bands of groups on oxides and nitrides, mostly as powders or films, r²SCAN+rVV10's wavenumbers (with anharmonicity for stretches of H, and otherwise harmonic) are a median 1.5% off, or 27 cm⁻¹, with 11 too high. 25 are within 6%, and the worst is 9% off. Of 24 differences of 20 cm⁻¹ or more between like bands, 19 have the right sign, and their median error is 60%. 2 more measured bands couldn't be matched with a calculated one. 1 hadn't finished, and couldn't turn the verdict. That missed our marks, which were a median of 2.5%, nine in ten within 6%, four signs in five, and differences to 50%."], "members": [{"member": "Al (monomer)", "note": "Here it's the highest heavy-atom stretch of OH on Si.", "r²SCAN+rVV10": 988.0, "rev-vdW-DF2": 961.0, "PBEsol": 969.0}, {"member": "B", "note": "Here it's the highest heavy-atom stretch of OH on Si.", "r²SCAN+rVV10": 987.0, "rev-vdW-DF2": 959.0, "PBEsol": 970.0}], "agreement": {"margin": 10.0, "all methods": {"on_each_member's_sign": {"agree": 2, "disagree": 0}, "on_each_pair's_order": {"agree": 0, "disagree": 0, "too_close_to_tell": 1}}, "rev-vdW-DF2 against r²SCAN+rVV10": {"on_each_member's_sign": {"agree": 2, "disagree": 0}, "on_each_pair's_order": {"agree": 0, "disagree": 0, "too_close_to_tell": 1}, "mean_difference": -27.5, "mean_absolute_difference_as_percent_of_the_mean_size": 2.8, "mean_absolute_difference_in_changes_between_members_as_percent_of_their_mean_size": null}, "PBEsol against r²SCAN+rVV10": {"on_each_member's_sign": {"agree": 2, "disagree": 0}, "on_each_pair's_order": {"agree": 0, "disagree": 0, "too_close_to_tell": 1}, "mean_difference": -18.0, "mean_absolute_difference_as_percent_of_the_mean_size": 1.8, "mean_absolute_difference_in_changes_between_members_as_percent_of_their_mean_size": null}}}]}